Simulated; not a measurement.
{"formula": "Ni(O2)2F2", "space_group": "Pca2_1", "property": "electric field gradients and quadrupole couplings", "method": {"name": "r²SCAN+rVV10", "program": "our DFT code", "known_error": "In our tests on 74 crystals, none a known magnet or with a U, 83 quadrupole couplings lay typically 10% from the measured ones, but small ones can be far off, and in four salts with nearly degenerate d orbitals Fe's Mössbauer splittings were mostly 1.6 to 3 times too large."}, "notes": ["The gradients are for atoms at rest. Vzz is the tensor's principal value of largest size. A coupling is the size of eQVzz/h, for the isotope's tabulated quadrupole moment Q (Stone, IAEA, INDC(NDS)-0833, 2021). A site's number counts its element's sites in the structure's order.", "The gradient at Ni is less sure than the known error says. In our repeats of gradients over 0.3 × 10²¹ V/m² that passed our other checks, our DFT code's and VASP's sizes differed by over a quarter at 17 of 48 sites of Ni and 12 of 44 of Ir, against 4% of all others.", "The gradients are those of the magnetic state, whose order, uneven filling of the orbitals or slight distortion can give a site a gradient or an asymmetry that the structure's symmetry forbids. Where it makes a site's atoms differ, the largest is given. An NQR line leaves out the hyperfine field of that order, which would split it.", "The remaining notes are on the crystal's structure and ground state.", "Without a U, the gap in r²SCAN+rVV10 of a compound with moments on an open d shell can be several times too narrow.", "r²SCAN+rVV10 can choose the wrong magnetic order, or give one to a crystal that really has none."], "caution": "The crystal's structure or ground state is in some doubt; see the notes after the results.", "structure": {"cell": {"a": 14.265, "b": 4.8, "c": 5.22}, "sites": [["Ni", "4a", 0.205, 0.3173, 0], ["O", "4a", 0.0512, 0.4846, 0.3078], ["O", "4a", 0.1098, 0.5766, 0.1616], ["O", "4a", 0.095, 1.0738, 0.8875], ["O", "4a", 0.081, 1.0071, 0.6669], ["F", "4a", 0.207, 0.0994, 0.3037], ["F", "4a", 0.1981, 0.5219, 0.6872]], "relaxed_in": "r²SCAN+rVV10", "starting_structure": "a calculated one from the Alexandria database"}, "values": {"sites": {"Ni": {"Vzz_1e21_V_per_m2": -5.03, "asymmetry": 0.23, "isotope": "61Ni", "quadrupole_coupling_size_MHz": 19.7, "highest_NQR_line_MHz": 9.95}, "O1": {"Vzz_1e21_V_per_m2": 15.7, "asymmetry": 0.19, "Vzz_axis": "towards a neighbouring O", "isotope": "17O", "quadrupole_coupling_size_MHz": 9.75, "highest_NQR_line_MHz": 2.9}, "O2": {"Vzz_1e21_V_per_m2": 14.7, "asymmetry": 0.32, "Vzz_axis": "towards a neighbouring O", "isotope": "17O", "quadrupole_coupling_size_MHz": 9.1, "highest_NQR_line_MHz": 2.68}, "O3": {"Vzz_1e21_V_per_m2": 14.7, "asymmetry": 0.26, "Vzz_axis": "towards a neighbouring O", "isotope": "17O", "quadrupole_coupling_size_MHz": 9.12, "highest_NQR_line_MHz": 2.7}, "O4": {"Vzz_1e21_V_per_m2": 15.3, "asymmetry": 0.12, "Vzz_axis": "towards a neighbouring O", "isotope": "17O", "quadrupole_coupling_size_MHz": 9.47, "highest_NQR_line_MHz": 2.83}, "F1": {"Vzz_1e21_V_per_m2": -9.65, "asymmetry": 0.7}, "F2": {"Vzz_1e21_V_per_m2": -9.58, "asymmetry": 0.8}}}, "ground_state": {"method": "r²SCAN+rVV10", "program": "our DFT code", "energy_above_hull_meV_per_atom": 131, "magnetic_order": "antiferromagnetic"}, "notes_on_the_results": {"notes": ["By Löwdin's projections, O1's p orbital along the axis of Vzz holds 1.16 electrons, and the two across it 1.49 each on average; O3's p orbital along the axis of Vzz holds 1.18 electrons, and the two across it 1.54 each on average; O4's p orbital along the axis of Vzz holds 1.15 electrons, and the two across it 1.47 each on average. These counts move charge from anions to cations, so they compare only between sites with like neighbours, and to about 0.03 electron. In our tests such counts followed large changes of a gradient, but not always those of about 10%.", "The remaining notes are on the crystal's structure and ground state.", "The crystal's relaxation moved far from the starting structure."]}, "run_times": {"this_property": ["Our DFT code, r²SCAN+rVV10 single point with electric field gradients (56 atoms, 60 k-points, spin-polarised): 4.5 min on 16 vCPUs (AMD EPYC).", "Our DFT code, r²SCAN+rVV10 single point (56 atoms, 60 k-points, spin-polarised): 4.2 min on 16 vCPUs (AMD EPYC).", "Together these used 2.3 vCPU-hours."]}}